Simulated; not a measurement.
{"formula": "Pb4Cu(SO4)2(OH)6", "space_group": "P-1", "property": "infrared spectrum", "method": {"name": "r²SCAN, from the harmonic vibrations at Γ and the Born charges, with those charges from Berry phases, and with the electronic permittivity in HSE06", "program": "dft", "known_error": "In our tests of r²SCAN on 200 measured infrared and Raman lines of 41 crystals, half of the frequencies were within 1.6% and nine in ten within 7%, soft ones worst, but no intensity was compared with a measurement; none of those tests was on a magnet."}, "notes": ["In our tests HSE06's electronic permittivity was 5% below the measured one in MnO, and 7 to 25% below PBEsol+U's in four oxides.", "By symmetry, the optical modes are 39Ag, seen in Raman spectra alone; and 39Au, seen in infrared spectra alone.", "Only a few kinds of bond are examined in naming a mode's motion, so it may also stretch others.", "The lines are at their harmonic, transverse frequencies. Stability away from Γ wasn't calculated. Intensities are areas, averaged over directions and for a mole of the formula as it's written. A relative one has the largest as 100, and is null where symmetry forbids the line. Only the main shares of the kinetic energy are given.", "Harmonic stretches of bonds to H lie several per cent above the real ones.", "The values leave out spin–orbit coupling.", "The remaining notes are on the crystal's structure and ground state.", "r²SCAN can choose the wrong magnetic order, or give one to a crystal that really has none."], "caution": "Some of these results are doubtful; see the notes after them.", "structure": {"cell": {"a": 5.816, "b": 7.984, "c": 7.993, "alpha": 112.09, "beta": 97.54, "gamma": 100.16}, "sites": [["Pb", "2i", 0.3699, 0.2549, 0.4885], ["Pb", "2i", 0.4424, 0.7288, 0.9538], ["Cu", "1a", 0, 0, 0], ["H", "2i", 0.157, 0.3432, 0.1953], ["H", "2i", 0.1809, 0.5898, 0.551], ["H", "2i", 0.2178, 0.919, 0.7504], ["S", "2i", 0.0606, 0.7366, 0.2779], ["O", "2i", 0.0836, 0.8085, 0.483], ["O", "2i", 0.1692, 0.5757, 0.2165], ["O", "2i", 0.1906, 0.8847, 0.2301], ["O", "2i", 0.1968, 0.317, 0.8104], ["O", "2i", 0.2102, 0.2312, 0.1861], ["O", "2i", 0.2751, 0.9565, 0.8821], ["O", "2i", 0.3227, 0.564, 0.6041]], "relaxed_in": "r²SCAN", "starting_structure": "a measured one from the Crystallography Open Database"}, "values": {"infrared_active_lines": 39, "strongest_line_cm-1": 3494, "its_intensity_km_per_mol": 2591, "total_intensity_km_per_mol": 17529, "highest_polar_longitudinal_frequency_cm-1": 3727, "lines": [{"frequency_cm-1": 48, "symmetry": "Ag", "relative_intensity": null, "raman_active": true, "kinetic_energy": "Pb 72%, O 20%"}, {"frequency_cm-1": 52, "symmetry": "Ag", "relative_intensity": null, "raman_active": true, "kinetic_energy": "Pb 96%"}, {"frequency_cm-1": 53, "symmetry": "Au", "relative_intensity": 0, "raman_active": false, "kinetic_energy": "Pb 93%"}, {"frequency_cm-1": 55, "symmetry": "Au", "relative_intensity": 0, "raman_active": false, "kinetic_energy": "Pb 91%"}, {"frequency_cm-1": 57, "symmetry": "Ag", "relative_intensity": null, "raman_active": true, "kinetic_energy": "Pb 91%"}, {"frequency_cm-1": 72, "symmetry": "Ag", "relative_intensity": null, "raman_active": true, "kinetic_energy": "Pb 97%"}, {"frequency_cm-1": 72, "symmetry": "Au", "relative_intensity": 12, "raman_active": false, "kinetic_energy": "O 59%, Pb 20%, S 17%"}, {"frequency_cm-1": 83, "symmetry": "Au", "relative_intensity": 15, "raman_active": false, "kinetic_energy": "Pb 46%, O 36%"}, {"frequency_cm-1": 87, "symmetry": "Ag", "relative_intensity": null, "raman_active": true, "kinetic_energy": "O 55%, Pb 23%, S 22%", "motion": "shifts SO₄ groups"}, {"frequency_cm-1": 92, "symmetry": "Au", "relative_intensity": 11, "raman_active": false, "kinetic_energy": "O 55%, Pb 25%, S 18%", "motion": "shifts SO₄ groups"}, {"frequency_cm-1": 97, "symmetry": "Ag", "relative_intensity": null, "raman_active": true, "kinetic_energy": "Pb 49%, O 39%"}, {"frequency_cm-1": 101, "symmetry": "Ag", "relative_intensity": null, "raman_active": true, "kinetic_energy": "Pb 87%"}, {"frequency_cm-1": 104, "symmetry": "Au", "relative_intensity": 6, "raman_active": false, "kinetic_energy": "Pb 47%, O 37%"}, {"frequency_cm-1": 106, "symmetry": "Ag", "relative_intensity": null, "raman_active": true, "kinetic_energy": "O 81%"}, {"frequency_cm-1": 107, "symmetry": "Au", "relative_intensity": 5, "raman_active": false, "kinetic_energy": "O 55%, Cu 26%"}, {"frequency_cm-1": 109, "symmetry": "Au", "relative_intensity": 3, "raman_active": false, "kinetic_energy": "O 63%, Cu 28%", "motion": "turns SO₄ groups"}, {"frequency_cm-1": 111, "symmetry": "Ag", "relative_intensity": null, "raman_active": true, "kinetic_energy": "Pb 53%, O 35%"}, {"frequency_cm-1": 119, "symmetry": "Ag", "relative_intensity": null, "raman_active": true, "kinetic_energy": "O 77%, S 16%"}, {"frequency_cm-1": 123, "symmetry": "Au", "relative_intensity": 3, "raman_active": false, "kinetic_energy": "O 44%, Cu 44%"}, {"frequency_cm-1": 135, "symmetry": "Ag", "relative_intensity": null, "raman_active": true, "kinetic_energy": "O 94%", "motion": "turns SO₄ groups"}, {"frequency_cm-1": 148, "symmetry": "Au", "relative_intensity": 3, "raman_active": false, "kinetic_energy": "O 58%, Cu 32%"}, {"frequency_cm-1": 153, "symmetry": "Ag", "relative_intensity": null, "raman_active": true, "kinetic_energy": "O 91%", "motion": "turns SO₄ groups"}, {"frequency_cm-1": 157, "symmetry": "Au", "relative_intensity": 4, "raman_active": false, "kinetic_energy": "O 90%", "motion": "turns SO₄ groups"}, {"frequency_cm-1": 177, "symmetry": "Au", "relative_intensity": 4, "raman_active": false, "kinetic_energy": "Cu 44%, O 38%, Pb 16%"}, {"frequency_cm-1": 229, "symmetry": "Ag", "relative_intensity": null, "raman_active": true, "kinetic_energy": "O 94%", "motion": "shifts OH groups"}, {"frequency_cm-1": 233, "symmetry": "Au", "relative_intensity": 19, "raman_active": false, "kinetic_energy": "O 80%", "motion": "shifts OH groups"}, {"frequency_cm-1": 255, "symmetry": "Ag", "relative_intensity": null, "raman_active": true, "kinetic_energy": "O 91%", "motion": "shifts OH groups"}, {"frequency_cm-1": 267, "symmetry": "Au", "relative_intensity": 6, "raman_active": false, "kinetic_energy": "O 93%", "motion": "shifts OH groups"}, {"frequency_cm-1": 275, "symmetry": "Ag", "relative_intensity": null, "raman_active": true, "kinetic_energy": "O 95%", "motion": "shifts OH groups"}, {"frequency_cm-1": 282, "symmetry": "Au", "relative_intensity": 6, "raman_active": false, "kinetic_energy": "O 89%", "motion": "shifts OH groups"}, {"frequency_cm-1": 284, "symmetry": "Ag", "relative_intensity": null, "raman_active": true, "kinetic_energy": "O 93%", "motion": "shifts OH groups"}, {"frequency_cm-1": 297, "symmetry": "Au", "relative_intensity": 12, "raman_active": false, "kinetic_energy": "O 84%", "motion": "shifts OH groups"}, {"frequency_cm-1": 306, "symmetry": "Ag", "relative_intensity": null, "raman_active": true, "kinetic_energy": "O 93%", "motion": "shifts OH groups"}, {"frequency_cm-1": 325, "symmetry": "Au", "relative_intensity": 2, "raman_active": false, "kinetic_energy": "O 83%", "motion": "shifts OH groups"}, {"frequency_cm-1": 325, "symmetry": "Ag", "relative_intensity": null, "raman_active": true, "kinetic_energy": "O 90%", "motion": "shifts OH groups"}, {"frequency_cm-1": 333, "symmetry": "Au", "relative_intensity": 7, "raman_active": false, "kinetic_energy": "O 86%", "motion": "shifts OH groups"}, {"frequency_cm-1": 340, "symmetry": "Ag", "relative_intensity": null, "raman_active": true, "kinetic_energy": "O 94%", "motion": "shifts OH groups"}, {"frequency_cm-1": 358, "symmetry": "Au", "relative_intensity": 13, "raman_active": false, "kinetic_energy": "O 85%", "motion": "shifts OH groups"}, {"frequency_cm-1": 368, "symmetry": "Ag", "relative_intensity": null, "raman_active": true, "kinetic_energy": "O 93%", "motion": "shifts OH groups"}, {"frequency_cm-1": 418, "symmetry": "Au", "relative_intensity": 2, "raman_active": false, "kinetic_energy": "O 93%", "motion": "bends SO₄ groups"}, {"frequency_cm-1": 423, "symmetry": "Ag", "relative_intensity": null, "raman_active": true, "kinetic_energy": "O 99%", "motion": "bends SO₄ groups"}, {"frequency_cm-1": 424, "symmetry": "Au", "relative_intensity": 6, "raman_active": false, "kinetic_energy": "O 76%, Cu 21%", "motion": "shifts OH groups"}, {"frequency_cm-1": 448, "symmetry": "Ag", "relative_intensity": null, "raman_active": true, "kinetic_energy": "O 99%", "motion": "bends SO₄ groups"}, {"frequency_cm-1": 449, "symmetry": "Au", "relative_intensity": 0, "raman_active": false, "kinetic_energy": "O 97%", "motion": "bends SO₄ groups"}, {"frequency_cm-1": 472, "symmetry": "Ag", "relative_intensity": null, "raman_active": true, "kinetic_energy": "O 93%", "motion": "shifts OH groups"}, {"frequency_cm-1": 493, "symmetry": "Au", "relative_intensity": 7, "raman_active": false, "kinetic_energy": "O 75%, Cu 20%", "motion": "shifts OH groups"}, {"frequency_cm-1": 563, "symmetry": "Au", "relative_intensity": 26, "raman_active": false, "kinetic_energy": "O 48%, H 34%, S 17%", "motion": "bends SO₄ groups"}, {"frequency_cm-1": 579, "symmetry": "Ag", "relative_intensity": null, "raman_active": true, "kinetic_energy": "O 55%, H 28%, S 17%", "motion": "bends SO₄ groups"}, {"frequency_cm-1": 583, "symmetry": "Au", "relative_intensity": 7, "raman_active": false, "kinetic_energy": "O 77%, S 23%", "motion": "bends SO₄ groups"}, {"frequency_cm-1": 590, "symmetry": "Ag", "relative_intensity": null, "raman_active": true, "kinetic_energy": "O 78%, S 20%", "motion": "bends SO₄ groups"}, {"frequency_cm-1": 607, "symmetry": "Au", "relative_intensity": 14, "raman_active": false, "kinetic_energy": "O 72%, S 24%", "motion": "bends SO₄ groups"}, {"frequency_cm-1": 611, "symmetry": "Ag", "relative_intensity": null, "raman_active": true, "kinetic_energy": "O 76%, S 23%", "motion": "bends SO₄ groups"}, {"frequency_cm-1": 619, "symmetry": "Ag", "relative_intensity": null, "raman_active": true, "kinetic_energy": "H 65%, O 29%", "motion": "turns OH groups"}, {"frequency_cm-1": 630, "symmetry": "Au", "relative_intensity": 7, "raman_active": false, "kinetic_energy": "H 53%, O 42%", "motion": "turns OH groups"}, {"frequency_cm-1": 664, "symmetry": "Au", "relative_intensity": 9, "raman_active": false, "kinetic_energy": "H 88%", "motion": "turns OH groups"}, {"frequency_cm-1": 724, "symmetry": "Ag", "relative_intensity": null, "raman_active": true, "kinetic_energy": "H 93%", "motion": "turns OH groups"}, {"frequency_cm-1": 777, "symmetry": "Au", "relative_intensity": 7, "raman_active": false, "kinetic_energy": "H 92%", "motion": "turns OH groups"}, {"frequency_cm-1": 788, "symmetry": "Ag", "relative_intensity": null, "raman_active": true, "kinetic_energy": "H 93%", "motion": "turns OH groups"}, {"frequency_cm-1": 863, "symmetry": "Ag", "relative_intensity": null, "raman_active": true, "kinetic_energy": "H 95%", "motion": "turns OH groups"}, {"frequency_cm-1": 867, "symmetry": "Au", "relative_intensity": 9, "raman_active": false, "kinetic_energy": "H 94%", "motion": "turns OH groups"}, {"frequency_cm-1": 887, "symmetry": "Ag", "relative_intensity": null, "raman_active": true, "kinetic_energy": "H 95%", "motion": "turns OH groups"}, {"frequency_cm-1": 890, "symmetry": "Au", "relative_intensity": 8, "raman_active": false, "kinetic_energy": "H 93%", "motion": "turns OH groups"}, {"frequency_cm-1": 949, "symmetry": "Ag", "relative_intensity": null, "raman_active": true, "kinetic_energy": "H 88%", "motion": "turns OH groups"}, {"frequency_cm-1": 955, "symmetry": "Au", "relative_intensity": 14, "raman_active": false, "kinetic_energy": "H 63%, O 36%", "motion": "turns OH groups"}, {"frequency_cm-1": 968, "symmetry": "Ag", "relative_intensity": null, "raman_active": true, "kinetic_energy": "O 95%", "motion": "stretches S–O symmetrically"}, {"frequency_cm-1": 970, "symmetry": "Au", "relative_intensity": 2, "raman_active": false, "kinetic_energy": "O 71%, H 29%", "motion": "stretches S–O symmetrically"}, {"frequency_cm-1": 1053, "symmetry": "Au", "relative_intensity": 61, "raman_active": false, "kinetic_energy": "O 55%, S 42%", "motion": "stretches S–O antisymmetrically"}, {"frequency_cm-1": 1055, "symmetry": "Ag", "relative_intensity": null, "raman_active": true, "kinetic_energy": "O 54%, S 44%", "motion": "stretches S–O antisymmetrically"}, {"frequency_cm-1": 1075, "symmetry": "Au", "relative_intensity": 94, "raman_active": false, "kinetic_energy": "O 55%, S 45%", "motion": "stretches S–O antisymmetrically"}, {"frequency_cm-1": 1078, "symmetry": "Ag", "relative_intensity": null, "raman_active": true, "kinetic_energy": "O 54%, S 45%", "motion": "stretches S–O antisymmetrically"}, {"frequency_cm-1": 1107, "symmetry": "Ag", "relative_intensity": null, "raman_active": true, "kinetic_energy": "O 54%, S 44%", "motion": "stretches S–O antisymmetrically"}, {"frequency_cm-1": 1113, "symmetry": "Au", "relative_intensity": 85, "raman_active": false, "kinetic_energy": "O 54%, S 44%", "motion": "stretches S–O antisymmetrically"}, {"frequency_cm-1": 3494, "symmetry": "Au", "relative_intensity": 100, "raman_active": false, "kinetic_energy": "H 94%", "motion": "stretches O–H"}, {"frequency_cm-1": 3495, "symmetry": "Ag", "relative_intensity": null, "raman_active": true, "kinetic_energy": "H 94%", "motion": "stretches O–H"}, {"frequency_cm-1": 3644, "symmetry": "Au", "relative_intensity": 53, "raman_active": false, "kinetic_energy": "H 94%", "motion": "stretches O–H"}, {"frequency_cm-1": 3647, "symmetry": "Ag", "relative_intensity": null, "raman_active": true, "kinetic_energy": "H 94%", "motion": "stretches O–H"}, {"frequency_cm-1": 3718, "symmetry": "Ag", "relative_intensity": null, "raman_active": true, "kinetic_energy": "H 94%", "motion": "stretches O–H"}, {"frequency_cm-1": 3721, "symmetry": "Au", "relative_intensity": 31, "raman_active": false, "kinetic_energy": "H 94%", "motion": "stretches O–H"}]}, "ground_state": {"method": "r²SCAN", "program": "dft", "energy_above_hull_meV_per_atom": 0, "magnetic_order": "ferromagnetic", "kind_of_order_is_decided_in_this_method": false}, "notes_on_the_results": {"notes": ["The second strongest line, at 1075 cm⁻¹, is 94% as strong as the strongest, so a small error could make them change places.", "The Born charges, as means over directions and each element's atoms, are 3.10 for Pb, 1.88 for Cu, 0.45 for H, 3.78 for S and −1.75 for O. A line's dipole needn't follow from the mean Born charges, since their principal values run from 1.36 to 2.31 for Cu, from 0.11 to 1.15 for H, from 3.03 to 4.59 for S and from −2.98 to −1.06 for O.", "The remaining notes are on the crystal's structure and ground state.", "The magnetic order is undecided, since the lowest states are too close to rank with confidence.", "Without a U, the gap in r²SCAN of a compound with moments on an open d shell can be several times too narrow."]}, "run_times": {"this_property": ["r²SCAN finite-difference Γ-point phonons with their ground state (27 atoms, 48 k-points, spin-polarised): 21 min on 16 vCPUs (AMD EPYC).", "r²SCAN single point with Berry-phase polarisation, 82 runs (27 atoms, 80 k-points, spin-polarised): 19 to 49 s each on 16 vCPUs (AMD EPYC), summing to 40 min.", "HSE06 single point (27 atoms, 18 k-points, spin-polarised): 42 s on 16 vCPUs (AMD EPYC).", "HSE06 DFPT permittivity and Born charges with their ground state (27 atoms, 18 k-points, further k-points of its own for the field's response, spin-polarised): 5.3 min on 32 vCPUs (AMD EPYC).", "Together these used 19 vCPU-hours."]}}